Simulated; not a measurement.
{"formula": "SnO", "space_group": "P4/nmm", "property": "a calculation that gave no result", "of": "the cohesive energy", "method": {"name": "diffusion Monte Carlo on cohesion, starting from the crystal as relaxed in r²SCAN", "program": "Quantum ESPRESSO 7.5", "in_general": "Fixed-node diffusion Monte Carlo on LDA's orbitals with ccECP pseudopotentials, extrapolated from two supercells and two time steps, without vibrations or spin–orbit coupling. In our tests this set-up missed twelve simple crystals' measurements without zero-point energy (Goldzak et al., 2022) by 0.05 eV per atom on average and 0.12 at most. r²SCAN's average was 0.06. This set-up missed some compounds of Ti or later groups' metals by up to 0.8. Quantum ESPRESSO gives the crystal's orbitals and size corrections, and QMCPACK its energy. The free atoms are QMCPACK's on PySCF's orbitals, or PySCF's alone for H, Li, Be, Na and Mg. Our own scripts extrapolate the energies."}, "notes": ["Its times may leave out other runs that it had begun."], "structure": {"origin_choice": 2, "cell": {"a": 3.808, "c": 4.938}, "sites": [["Sn", "2c", 0.25, 0.25, 0.2323], ["O", "2a", 0.75, 0.25, 0]], "relaxed_in": "r²SCAN", "starting_structure": "a measured one from the Crystallography Open Database"}, "notes_on_the_results": {"notes": ["It stopped with an error."]}, "run_times": {"this_calculation": ["Quantum ESPRESSO, LDA ground states without and with the KZK finite-size correction, unfinished (4 atoms, 144 k-points, 420 Ry cutoff): 99 s on 16 vCPUs (AMD EPYC)."]}}